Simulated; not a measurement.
{"formula": "PrOs4B4", "space_group": "P4_2/n", "property": "surface energy and work function", "of": {"face": "(1 1 0)", "termination": "half a plane of Pr, with B at 0.63 Å beneath it as cut"}, "method": {"name": "r²SCAN on a slab", "program": "our DFT code", "known_error": "In our r²SCAN tests, work functions were 0.2 eV too low on average and up to 0.7 (37 faces of 16 crystals), and five elements' mean surface energies within 21% of measurement; compounds' are untested."}, "notes": ["The surface stress is rough: in our test on one face of a metal, it went from 0.8 to 1.9 N/m with the mesh and the thickness.", "The cut leaves half of one plane on each side, and a face that ends in a whole plane can have very different values.", "The cut breaks 18.6 Pr–B (2.93 to 3.08 Å), 18.6 Pr–Os (3.22 to 3.23 Å), 9.3 Os–B (2.16 Å), 4.7 B–B (1.78 Å) and 4.7 Os–Os (2.93 Å) bonds per nm², besides 9.3 Pr–B (3.47 Å) contacts, for the two new faces together.", "The slab is bare and stoichiometric. A learned potential (PET-OMat) chose its cut and starting positions, from which r²SCAN relaxed it. A reconstruction may have been missed, and no other thickness was tried.", "The values leave out spin–orbit coupling.", "The remaining notes are on the crystal's structure and ground state.", "Pr is calculated as trivalent, with its 4f electrons held in the core, so their moment and levels are left out. Its PAW file is pslibrary's, regenerated with an added f projector that was set by agreement with VASP.", "The ground state's values with spin–orbit coupling are our DFT code's without it, plus the changes that VASP finds in r²SCAN, since our DFT code can't add it with our PAW files that hold 4f electrons in the core."], "structure": {"origin_choice": 2, "cell": {"a": 7.613, "c": 3.986}, "sites": [["Pr", "2a", 0.25, 0.25, 0.25], ["Os", "8g", 0.1044, 0.6442, 0.1395], ["B", "8g", 0.0314, 0.9145, 0.1406]], "relaxed_in": "r²SCAN", "starting_structure": "a calculated one from the Materials Project", "slab": {"atoms": 72, "thickness_A": 10.8, "surface_cell": {"a": 7.97, "b": 10.77, "gamma": 90.0}}}, "values": {"surface_energy_J_per_m2": 2.25, "work_function_eV": 3.14, "tensile_surface_stress_averaged_over_directions_N_per_m": 0.5, "outer_atoms_move_out_from_slab_middle_A": {"Pr": -0.23}}, "ground_state": {"method": "r²SCAN", "program": "our DFT code", "energy_above_hull_meV_per_atom": 0, "magnetic_order_without_4f_moments": "none"}, "notes_on_the_results": {"notes": ["Another cut of this face gives 2.31 J/m², as the mean of its two sides."]}, "run_times": {"this_property": ["The learned potential PET-OMat, first guess at the structure, which DFT may not use (18 atoms): 6 s on 4 vCPUs (Intel Xeon).", "The learned potential PET-OMat, screening and relaxations of candidate slabs, 3 runs (at most 112 atoms): from 89 s (1 face) to 7.3 min (13 faces) on 16 vCPUs, summing to 11 min.", "Our DFT code, r²SCAN relaxation in a fixed cell, 5 runs (cell with vacuum): from 76 s (54 atoms, 25 k-points, 8 steps) to 2.2 min (72 atoms, 25 k-points, 7 steps) on 16 vCPUs (Intel Xeon), summing to 8.8 min.", "Our DFT code, r²SCAN single point, 10 runs: from 19 s (18 atoms, 1,008 k-points) to 2.3 min (36 atoms, 546 k-points) on 16 vCPUs, summing to 13 min.", "Together these used 8.6 vCPU-hours.", "These runs were for 5 cuts of its faces together."]}}